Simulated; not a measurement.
{"formula": "Cs2NbCl4F2", "space_group": "C2/m", "property": "magnetic ground state among collinear orders", "method": {"name": "r²SCAN+rVV10", "program": "dft", "known_error": "On insulators without a U in our tests, it told rightly whether a magnet has a net moment or is an antiferromagnet in 124 of 135, missed measured ordered moments by 0.4 μB on average, and gave an order to 9 of 22 that really have none. Its competing phases and elements may have used any of our builds. Put on one zero, their energies agreed within 0.13 meV per atom in nine of ten, but about one magnetic run in fifty ended in another state."}, "notes": ["The moments are spins alone, and a site's is that within a sphere whose radius is about 0.4 of its atom's shortest bond. That holds only a third to three quarters of a 4d or 5d ion's spin.", "Without a U, the gap in r²SCAN+rVV10 of a compound with moments on an open d shell can be several times too narrow."], "caution": "Some of these results are doubtful; see the notes after them.", "values": {"magnetic_order": "antiferromagnetic", "kind_of_order_is_decided_in_this_method": true, "net_moment_μB_per_formula_unit": 0.0, "site_moments_μB": {"Nb": [0.41, -0.41]}, "list_of_orders": [{"order": "the ground state's order (spins opposed in all of the Nb–Nb pairs at 7.02 Å, none at 7.04 Å and all at 7.08 Å)", "energy_meV_per_magnetic_atom": -2.5}, {"order": "spins opposed in none of the Nb–Nb pairs at 7.02 Å, all at 7.04 Å and none at 7.08 Å", "energy_meV_per_magnetic_atom": -2.5}, {"order": "spins opposed in all of the Nb–Nb pairs at 7.02 Å, half at 7.04 Å and none at 7.08 Å", "energy_meV_per_magnetic_atom": -1.3}, {"order": "spins opposed in none of the Nb–Nb pairs at 7.02 Å, half at 7.04 Å and all at 7.08 Å", "energy_meV_per_magnetic_atom": -1.2}, {"order": "parallel spins", "energy_meV_per_magnetic_atom": 0}]}, "structure": {"cell": {"a": 9.601, "b": 10.309, "c": 7.083, "beta": 133.18}, "sites": [["Cs", "4g", 0, 0.2207, 0], ["Nb", "2c", 0, 0, 0.5], ["Cl", "4h", 0, 0.2387, 0.5], ["Cl", "4i", 0.2763, 0, 0.9703], ["F", "4i", 0.1618, 0, 0.4327]], "relaxed_in": "r²SCAN+rVV10", "starting_structure": "a calculated one, made by putting other elements into a structure from the Materials Project or the Crystallography Open Database and relaxing it with the learned potential PET-OMat"}, "ground_state": {"method": "r²SCAN+rVV10", "program": "dft", "energy_above_hull_meV_per_atom": 0}, "notes_on_the_results": {"notes": ["By their coarse meshes of k-points, the list's energies can be several meV off.", "Spins are opposed in all of the Nb–Nb pairs at 7.02 Å and in none at 7.04 Å. The spins form alternating (001) layers, 5.2 Å apart. With its spins parallel, the net moment is 1.00 μB per formula unit, which counts the spin outside the spheres too.", "This is the lowest state found from seven collinear starts. The list's distances and energies, per Nb, are from rougher runs with fewer k-points, on the structure relaxed from parallel spins. With the full k-points, and relaxed only where that promised a gain, this state lies 2.5 meV per Nb below parallel spins. Relaxing this order promised next to no gain, so its structure is the one to which the parallel start relaxed. The list leaves out further states, from −0.1 up."]}}